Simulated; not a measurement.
{"formula": "Sr2ZnWO6", "space_group": "P2_1/c", "property": "point defect", "of": {"defect": "Al on Zn's site"}, "method": {"name": "HSE06 supercell at one k-point, with the atoms held where r²SCAN left them after a search in PBEsol, and corrected for its size", "program": "VASP 6.6.1, with our DFT code for the band gap and the permittivities, and pydefect 0.10.1 for the correction"}, "notes": ["Charges from +1 to −3 were calculated, in a supercell of 80 atoms whose images lie 11.2 Å apart. There, at one mean-value k-point, away from Γ, VASP relaxed 19 defect structures with PBEsol, and then, with r²SCAN, the best at each charge that the defect held. A relaxation stops, often at its first step in the second functional, once it is predicted to gain under 4 meV more in the first or 8 meV in the second, and that gain is counted. One that runs out of steps may have up to 50 meV left. The size correction (after Kumagai and Oba) uses a static permittivity of 25 to 32 by axis.", "Only the nearest neighbours are listed, so longer bonds may be left out.", "In such a compound of W, HSE06's gap may be too wide as well as too narrow, and the levels' depths err with it.", "The remaining notes are on the crystal's structure and ground state.", "In a wide-gap oxide of Ti, V, Nb, Ta, Mo or W, the gap in r²SCAN is typically 0 to 15% below the measured edge of absorption, by our tests.", "With spin–orbit coupling a gap in r²SCAN is usually too narrow, so it needn't be nearer the real one than the gap without."], "caution": "Some of these results are doubtful; see the notes after them.", "structure": {"cell": {"a": 5.627, "b": 5.607, "c": 9.713, "beta": 125.35}, "sites": [["Sr", "4e", 0.2524, 0.017, 0.7495], ["Zn", "2a", 0, 0, 0], ["W", "2d", 0.5, 0, 0.5], ["O", "4e", 0.2077, 0.0063, 0.2609], ["O", "4e", 0.2666, 0.7173, 0.0273], ["O", "4e", 0.3125, 0.2373, 0.0279]], "relaxed_in": "r²SCAN", "starting_structure": "a measured one from the Crystallography Open Database"}, "values": {"host_band_gap_eV": 4.58, "stable_charges": [1, 0], "further_charges_may_be_stable": true, "transition_levels": [{"charges": "+1/0", "above_valence_band_eV": 3.93, "below_conduction_band_eV": 0.65}]}, "ground_state": {"method": "r²SCAN", "program": "our DFT code", "energy_above_hull_meV_per_atom": 0, "magnetic_order": "none"}, "notes_on_the_results": {"notes": ["The perfect crystal gains by a distortion that a defect or a carrier set off in another calculation, so it is probably unstable at 0 K, and these numbers are for the undistorted form.", "VASP then ran HSE06 on three of the defect's structures and on the perfect cell, with the atoms held. Those are the states that were stable in r²SCAN or might become so, and the hybrid hasn't tested any other charge. The valence-band top is the perfect cell's highest level, moved by r²SCAN's step from its k-point to the true top, and the gap of 4.6 eV is HSE06's by our DFT code. These values leave out spin–orbit coupling, which narrows the ground state's gap by 0.10 eV.", "As the Fermi level rises through the gap, the defect's charge goes from +1 to 0. (+1/0) lies 3.93 eV above the valence-band top and 0.65 eV below the conduction-band bottom. No negative state was found to be stable in the gap (but no starting structure put a second electron into the first one's distortion).", "Counting from the valence-band top, the study from r²SCAN's energies, in the same gap, has (+1/0) at 3.74 eV. That study's energy at a charge of 0 isn't plain r²SCAN's, whose self-interaction tends to spread a carrier. The trapped electron's energy is taken from its orbital, as calculated in the same structure without that carrier.", "At a charge of +1, it has 6 O at 1.96 Å, where Zn had 6 O at 2.09 Å. At a charge of 0, with one unpaired electron and 80% of the atoms' spin on one W, it has 6 O at 1.88 to 1.97 Å, where Zn had 6 O at 2.09 Å.", "With self-interaction taken out, the study in r²SCAN traps an electron 0.84 eV from the conduction-band bottom, at a charge of 0. Methods can differ by half an eV or more on such a carrier, even on one structure.", "At a charge of −1 the extra electrons spread widely from each of the search's usual starting structures that settled in PBEsol, whose conduction band lies too low. So four distorted starting structures were relaxed again at a k-point where that band lies 0.08 eV higher. None gave a settled structure with those electrons localised in the gap. A DX centre isn't ruled out."], "on_the_method": {"known_error": "Twenty donors' levels were 0.13 eV from measured ones on average, but the eight deeper than 0.1 eV were 0.3 off and the worst 1.2."}}, "run_times": {"this_property": ["Our DFT code, r²SCAN single point (20 atoms, 36 k-points): 8 s on 4 vCPUs (AMD EPYC 9R45).", "Our DFT code, HSE06 single point with band energies (20 atoms, 24 k-points, bands at 6 k-points): 1.9 min on 16 vCPUs (AMD EPYC).", "Our DFT code, r²SCAN single point with band energies (20 atoms, 80 k-points, bands at 4 k-points): 14 s on 4 vCPUs (AMD EPYC).", "Our DFT code, r²SCAN DFPT Γ-point phonons, permittivity and Born charges with their ground state (20 atoms, 36 k-points, further k-points of its own for the field's response): 29 s on 16 vCPUs (AMD EPYC).", "pydefect, finite-size charge corrections, 27 runs: 2 to 3 s each on 4 vCPUs, summing to 57 s.", "Its runs, timed or not, include those on the perfect crystal, and the semilocal search for the defect's structures."]}}